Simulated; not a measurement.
{"formula": "Zr2Be2Al", "space_group": "P4/mbm", "property": "optical response and colour of a metal", "method": {"name": "r²SCAN", "program": "dft", "known_error": "In our tests on 21 metals, its reflectance near 633 nm missed the measured one by 4 percentage points in the median, but by 19 to 28 in copper, TiN and AuAl₂, and in an earlier test by 38 in VN."}, "notes": ["The spectrum is that of independent particles, without local fields or spin–orbit coupling. The free electrons' damping isn't calculated, but taken as 0.1 eV. The transitions between bands are smeared by 0.1 eV, and their lifetimes, which would smooth peaks and dips, are left out.", "A reflectance is a flat surface's at normal incidence, and the colour is that of its mirror reflection in daylight. They and ε are means over polarisations. The film is free-standing and has that mean ε, and the sunlight is AM1.5G. The sphere is far smaller than the wavelength, and a value for a range is a mean over photon energy.", "The lowest plasmon is taken as the first energy at which ε₁ rises through zero with an ε₂ under 2, or under 5 if that zero is sharp. The strongest peak of energy loss can lie far higher. Over 8 eV ε₁ often grazes zero, so the plasmon can be many eV wide, and another zero could have counted. Its energy hasn't been tested against measurement."], "structure": {"cell": {"a": 6.378, "c": 3.892}, "sites": [["Zr", "4g", 0.1705, 0.6705, 0], ["Be", "4h", 0.3781, 0.8781, 0.5], ["Al", "2b", 0, 0, 0.5]], "relaxed_in": "r²SCAN", "starting_structure": "a calculated one from the Alexandria database"}, "values": {"unscreened_plasma_energy_of_free_electrons_eV": 3.35, "polarisation_of_plasmon_and_onset": "none, as they are those of the mean ε", "lowest_plasmon_eV": 16.62, "interband_onset_eV": null, "reflectance_percent": {"450 nm": 54, "550 nm": 56, "633 nm": 57, "650 nm": 57}, "permittivity_at_633_nm": {"ε1": 0.64, "ε2": 26}, "interband_ε2": {"0.5 eV": 41, "0.75 eV": 31, "1 eV": 28, "1.25 eV": 30, "1.5 eV": 29, "2 eV": 26, "3 eV": 12, "5 eV": 7.8}, "colour_CIELAB": {"L*": 80, "a*": 1, "b*": 3, "C*": 3}, "sunlight_absorbed_by_an_opaque_piece_percent": 43, "daylight_through_a_10_nm_film_percent": 21, "width_of_hyperbolic_range_eV": 0.0, "absorption_of_a_small_sphere_in_water_um2_per_um3": {"400 to 700 nm": 15, "700 to 1350 nm": 4.4}, "mean_interband_ε2_from_800_to_2500_nm": 31}, "ground_state": {"method": "r²SCAN", "program": "dft", "energy_above_hull_meV_per_atom": 0, "magnetic_order": "none"}, "notes_on_the_results": {"notes": ["The free electrons' plasma energy is 3.35 eV (3.3 across c and 3.4 along c). The mean ε₁ first rises through zero at 0.73 eV, but with an ε₂ of 35 that is too damped to count as a plasmon. The lowest zero that is sharp, or has little loss, is the plasmon at 16.62 eV.", "The mean ε₂ of the transitions between bands is already over 1 at 0.3 eV, the lowest energy that is looked at, so no onset is given. A clear window, in which it stays under 1 just above the plasmon, is looked for only where the plasmon lies under 5 eV.", "At 633 nm, by axis, ε is 1.4 + 29i across c and −0.87 + 19i along c. Depending on the polarisation, it reflects 59% across c and 54% along c, a contrast of 5 points.", "Between 0.5 and 5 eV, a small sphere of it in water absorbs with its most prominent peak at 4.12 eV, where its cross-section for each volume is 52 μm² per μm³ and ε is −1.2 + 6.7i for the polarisation that absorbs most. The sphere's plasmon needs ε₁ near −3.5 and a small ε₂.", "From 5.67 eV to 6.41 eV, ε₁ is negative for one polarisation and positive for another, and that is the widest of several such stretches. But to count as hyperbolic it has to be larger in size than ε₂ in both, and no such range is 0.05 eV wide. Within that stretch it comes nearest at 5.92 eV, where ε is 1.4 + 6.8i across c and −1.9 + 8.5i along c."]}, "run_times": {"this_property": ["r²SCAN single point with independent-particle optics (10 atoms, 384 k-points, 96-point k-mesh for the optics, 102 bands, k·p interpolation between the k-points): 23 s on 4 vCPUs (AMD EPYC)."]}}